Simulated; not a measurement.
{"formula": "LiCaSb", "space_group": "Pnma", "property": "surface energy and band edges", "of": {"face": "(1 0 0)", "termination": "Ca, with Li at 1.07 Å beneath it as cut"}, "method": {"name": "r²SCAN on a slab, with HSE06 for the band edges that are marked so", "program": "dft", "known_error": "In our tests on ten faces, ionisation energies were on average 0.4 eV off in HSE06 and 0.8 in r²SCAN, and up to 1.1 and 1.7 too low (MgO), and seven faces' affinities 0.3 and 0.4 eV off on average, and up to 0.9 and 1.2; the surface energy is untested."}, "notes": ["The band edges are the crystal's own, and leave out the face's states in the gap.", "The cut parts a slightly buckled plane of atoms, and a face that ends in the whole plane can have very different values.", "The cut breaks 10.4 Ca–Sb (3.26 Å) and 5.2 Li–Sb (2.94 Å) bonds per nm², besides 15.6 Li–Ca (3.23 to 3.58 Å) contacts, for the two new faces together.", "The slab is bare and stoichiometric. A learned potential (PET-OMat) chose its cut and starting positions, from which r²SCAN relaxed it, with its middle held. A reconstruction may have been missed.", "The remaining notes are on the crystal's structure and ground state.", "With spin–orbit coupling a gap in r²SCAN is usually too narrow, so it needn't be nearer the real one than the gap without."], "caution": "Some of these results are doubtful; see the notes after them.", "structure": {"cell": {"a": 7.657, "b": 4.626, "c": 8.321}, "sites": [["Li", "4c", 0.1507, 0.25, 0.0721], ["Ca", "4c", 0.0106, 0.25, 0.7023], ["Sb", "4c", 0.2685, 0.25, 0.4002]], "relaxed_in": "r²SCAN", "starting_structure": "a calculated one from the Materials Project", "slab": {"atoms": 36, "thickness_A": 23.0, "surface_cell": {"a": 4.63, "b": 8.32, "gamma": 90.0}}}, "values": {"surface_energy_J_per_m2": 0.77, "ionisation_energy_eV": 2.01, "electron_affinity_eV": 1.0, "ionisation_energy_hse06_eV": 2.12, "electron_affinity_hse06_eV": 0.9, "gap_at_face_eV": 0.77, "empty_surface_states_below_conduction_bottom_eV": 0.24, "tensile_surface_stress_averaged_over_directions_N_per_m": 0.0, "outer_atoms_move_out_from_slab_middle_A": {"Ca": -0.35}}, "ground_state": {"method": "r²SCAN", "program": "dft", "energy_above_hull_meV_per_atom": 0, "magnetic_order": "none"}, "notes_on_the_results": {"notes": ["The lowest of the face's empty states lies only 1.24 eV under the vacuum level, and so may reach well outside the face.", "The values leave out spin–orbit coupling, which takes the crystal's gap from 1.01 to 0.87 eV, and can move both band edges.", "The remaining notes are on the crystal's structure and ground state.", "Without spin–orbit coupling, a narrow gap in r²SCAN of a compound of Sb, Te, Hg or Tl can be too wide as well as too narrow."]}, "run_times": {"this_property": ["The learned potential PET-OMat, first guess at the structure, which DFT may not use (12 atoms): 12 s on 4 vCPUs (AMD EPYC).", "The learned potential PET-OMat, screening and relaxations of candidate slabs, 3 runs (at most 128 atoms): from 39 s (1 face) to 4.4 min (13 faces) on 16 vCPUs, summing to 6.1 min.", "r²SCAN relaxation in a fixed cell, 8 runs (cell with vacuum): from 12 s (24 atoms, 12 k-points, 4 steps) to 51 s (72 atoms, 4 k-points, 5 steps) on 16 vCPUs (AMD EPYC), summing to 3.2 min.", "r²SCAN single point, 6 runs (cell with vacuum): from 16 s (36 atoms, 15 k-points) to 32 s (72 atoms, 6 k-points) on 16 vCPUs (AMD EPYC), summing to 2.1 min.", "r²SCAN single point, 9 runs: from 8 s (12 atoms, 45 k-points) to 36 s (24 atoms, 15 k-points, cell with vacuum) on 4 vCPUs (AMD EPYC), summing to 2.9 min.", "r²SCAN single point with band energies, 4 runs (cell with vacuum): from 31 s (36 atoms, 15 k-points, bands at 22 k-points) to 95 s (72 atoms, 6 k-points, bands at 14 k-points) on 16 vCPUs (AMD EPYC), summing to 3.7 min.", "r²SCAN single point with band energies, 2 runs (12 atoms, bands at 1 k-point): 8 s (45 k-points) and 9 s (54 k-points) on 4 vCPUs (AMD EPYC).", "HSE06 single point with band energies (12 atoms, 54 k-points, bands at 1 k-point): 15 s on 16 vCPUs (AMD EPYC).", "HSE06 single point, 4 runs (cell with vacuum): from 23 s (24 atoms, 6 k-points) to 52 s (48 atoms, 2 k-points) on 16 vCPUs (AMD EPYC), summing to 2.4 min.", "Together these used 5.0 vCPU-hours.", "These runs were for 4 cuts of its faces together."]}}